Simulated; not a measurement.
{"formula": "SnO2", "space_group": "P4_2/mnm", "property": "point defect", "of": {"defect": "Si on Sn's site"}, "method": {"name": "DD-RSH-CAM supercell at one k-point, with the atoms relaxed from where r²SCAN left them after a search in PBEsol, and corrected for its size, with r²SCAN's changes of energy in a larger supercell of 144 atoms", "program": "VASP 6.6.1, with our DFT code for the band gap and the permittivities, and pydefect 0.10.1 for the correction", "known_error": "This sort of defect wasn't checked systematically, but donors' levels deeper than 0.1 eV were 0.4 eV from measured ones on average, and anion vacancies' 0.2 eV; those tests had no larger supercell and no relaxation in the hybrid. This method failed a later check on impurities of many sorts, though it would have passed without the cases in Ge. It missed 6 of 24 measured levels, and we allowed at most a fifth. With each missed one put at a band edge, it was off by 19% of the gap on average, and a guess of mid-gap by 28%. That leaves out 82 more, which it hadn't settled or hadn't been run for. Of the 17 in hosts other than Ge it missed 3, and was off by 14%, against that guess's 25%."}, "notes": ["Charges from +2 to −2 were calculated, in a supercell of 72 atoms whose images lie 9.5 Å apart. There, at one mean-value k-point, away from Γ, VASP relaxed 20 defect structures with PBEsol, and then, with r²SCAN, the best at each charge that the defect held. A relaxation stops, often at its first step in the second functional, once it is predicted to gain under 4 meV more in the first or 8 meV in the second, and that gain is counted. One that runs out of steps may have up to 50 meV left. The size correction (after Kumagai and Oba) uses a static permittivity of 9.6 to 11.9 by axis.", "An electron that might trap itself beside it wasn't sought. This Si has no valence electron left to give once the defect's charge is 0, so at +2 the further holes are on the host's atoms. Only the nearest neighbours are listed, so longer bonds may be left out.", "The remaining notes are on the crystal's structure and ground state.", "The gap of an oxide of Zn, Cd, In or tetravalent Sn in r²SCAN is often half the real one."], "caution": "Some of these results are doubtful; see the notes after them.", "structure": {"cell": {"a": 4.76, "c": 3.201}, "sites": [["Sn", "2a", 0, 0, 0], ["O", "4f", 0.3059, 0.3059, 0]], "relaxed_in": "r²SCAN", "starting_structure": "a measured one from the Crystallography Open Database"}, "values": {"host_band_gap_eV": 4.15, "stable_charges": [2, 1, 0], "transition_levels": [{"charges": "+2/+1", "above_valence_band_eV": 1.03, "below_conduction_band_eV": 3.11}, {"charges": "+1/0", "above_valence_band_eV": 1.84, "below_conduction_band_eV": 2.3}], "capture_of_a_carrier": {"charge_before": 1, "captures": "electron", "zero_phonon_line_eV": 2.3, "relaxation_energy_eV": 1.42, "mean_phonon_energy_meV": 58, "huang_rhys_factor": 24.6, "classical_barrier_to_nonradiative_capture_eV": 0.14, "emission_peak_if_radiative_eV": 0.88, "emission_width_at_300_K_eV": 0.75}}, "ground_state": {"method": "r²SCAN", "program": "our DFT code", "energy_above_hull_meV_per_atom": 0, "magnetic_order": "none"}, "notes_on_the_results": {"notes": ["VASP then relaxed the perfect cell and four of the defect's structures in DD-RSH-CAM, on the same lattice. The perfect cell's atoms moved by up to 0.01 Å, which gained 0.01 eV, and the defect's structures were given the same moves beforehand. The valence-band top is the perfect cell's highest level, moved by r²SCAN's step from its k-point to the true top. The gap of 4.15 eV is DD-RSH-CAM's by our DFT code on r²SCAN's structure, plus the 0.01 eV by which relaxing widened it at the cell's k-point. These values leave out spin–orbit coupling, which hardly changes the ground state's gap. DD-RSH-CAM's share of exact exchange falls from 100% at short range to 24% at long range, which is the inverse of the crystal's electronic permittivity, and is half way between at 0.3 Å.", "With r²SCAN, VASP also relaxed the states that are stable or nearly so in a larger supercell, of 144 atoms whose images lie 13.5 Å apart, and corrected them likewise. That changed their energies by +0.08 eV at +2, −0.06 eV at +1 and −0.06 eV at 0. DD-RSH-CAM wasn't run in that cell, and its energies at those charges are given the same changes.", "As the Fermi level rises through the gap, the defect's charge goes from +2 to +1, then 0. (+2/+1) lies 1.03 eV above the valence-band top and 3.11 eV below the conduction-band bottom. (+1/0) lies 1.84 eV above the valence-band top and 2.30 eV below the conduction-band bottom. No negative state was found to be stable in the gap.", "Counting from the valence-band top, the study from r²SCAN's energies, in HSE06's gap of 2.8 eV, has (+1/0) at 0.73 eV. That puts (+1/0) 2.11 eV below HSE06's conduction-band bottom. That study's energy at a charge of +1 isn't plain r²SCAN's, whose self-interaction tends to spread a carrier. The trapped hole's energy is taken from its orbital, as calculated in the same structure without that carrier.", "At a charge of 0, it has 6 O at 1.85 to 1.89 Å, where Sn had 6 O at 2.06 Å. At a charge of +1, with one unpaired electron and 86% of the atoms' spin on one O, it has 6 O at 1.75 to 2.03 Å, where Sn had 6 O at 2.06 Å. At a charge of +2, it has 6 O at 1.69 to 1.93 Å, where Sn had 6 O at 2.06 Å, and lies 0.3 Å off the site, and one O atom has moved 1.0 Å off its site, and two O have formed a bond of 1.47 Å.", "The defect's own relaxation in DD-RSH-CAM gained 0.10 eV at +2, 0.10 eV at +1 and 0.01 eV at 0. With self-interaction taken out, the study in r²SCAN traps a hole 0.73 eV from the valence-band top, at a charge of +1. Methods can differ by half an eV or more on such a carrier, even on one structure.", "At a charge of +1 the defect can capture an electron from the conduction-band bottom, which frees 2.30 eV. The atoms then move, by 2.9 amu^½ Å in mass-weighted distance, and give 1.42 eV to phonons, so the emission peaks at 0.88 eV. Of that relaxation, 0.32 eV is the correction for the cell's size, mostly for the ions' polarisation beyond it. The motion and its forces are only those within the cell. By the forces that set off that motion, the phonons' mean energy is 58 meV, and so the Huang–Rhys factor is 25. That makes the band 0.67 eV wide at half its height in the cold, and 0.75 eV at 300 K. The two states' parabolas cross 0.14 eV up, which is the classical barrier to capture without light. Any error in DD-RSH-CAM's gap passes into these energies. Stiff modes rule the phonons' mean energy, so the Huang–Rhys factor is a lower bound. This hybrid's light wasn't checked against measurement.", "In the study in r²SCAN, the last hole at a charge of +2 is bound hardly more deeply, if at all, than one that traps itself in the perfect crystal, which gains 0.19 eV with its self-interaction avoided. So it may belong or pass to the host, and that charge may not be stable. In our tests on nine oxides of Zn, Cd or main-group metals, DD-RSH-CAM's gap was always wider than the measured one, by 0.7 eV on average. So this gap may be too wide, and levels may lie nearer one edge or both than is given.", "The functionals r²SCAN, HSE06 and DD-RSH-CAM agree that this defect can turn positive (a donor level), but not on its charges: in r²SCAN it is stable at a charge of +1 and 0; in HSE06 and DD-RSH-CAM at +2, +1 and 0. A level counts here however deep it is, and needn't dope the crystal. Of the levels that can be compared, (+1/0) differs most: r²SCAN, HSE06 and DD-RSH-CAM put it 26%, 17% and 44% of the way up their gaps, and differ by 27% of the gap. These results aren't independent: each hybrid starts from r²SCAN's structures and spins and tries no other charge, and r²SCAN takes HSE06's band edges.", "Across a series of dopants on Sn's site in this crystal, r²SCAN, HSE06 and DD-RSH-CAM only partly agree on the trend of the levels that all three give as values. Among 12 dopants, 15 pairs of those levels have the same charges and lie at least 5% of the gap apart in some functional, and all three put 10 of these pairs in the same order. That leaves out any level that one of them doesn't settle, on which they may agree less. On whether a dopant can turn positive, negative, both or neither anywhere in the gap, they agree for 8 of the 12 whose stable charges all three give."]}, "run_times": {"this_property": ["Our DFT code, r²SCAN DFPT permittivity and Born charges with their ground state (6 atoms, 192 k-points, further k-points of its own for the field's response): 23 s on 4 vCPUs (Intel Xeon 6975P-C).", "Our DFT code, RPA@r²SCAN dielectric matrix at one q-point with its ground state (6 atoms, 8 k-points, 651 empty bands, 150 eV screening cutoff): 4 s on 4 vCPUs (AMD EPYC).", "Our DFT code, DD-RSH-CAM single point (6 atoms, 175 k-points): 8 s on 16 vCPUs (AMD EPYC).", "Our DFT code, r²SCAN single point (6 atoms, 175 k-points): 2 s on 4 vCPUs (AMD EPYC).", "Our DFT code, HSE06 single point (6 atoms, 175 k-points): 9 s on 16 vCPUs (AMD EPYC).", "Our DFT code, r²SCAN single point with band energies (6 atoms, 250 k-points, bands at 4 k-points): 5 s on 4 vCPUs (AMD EPYC).", "Our DFT code, r²SCAN DFPT Γ-point phonons, permittivity and Born charges with their ground state (6 atoms, 192 k-points, further k-points of its own for the field's response): 4 s on one H100 GPU.", "pydefect, finite-size charge corrections, 29 runs: 1 to 4 s each on 4 vCPUs (AMD EPYC), summing to 63 s.", "Its runs, timed or not, include those on the perfect crystal, and the semilocal search for the defect's structures."]}}